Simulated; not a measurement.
{"formula": "C14H10ClN3Pt", "space_group": "C2/c", "property": "refractive index and optical absorption", "method": {"name": "r²SCAN+rVV10 by independent particles, moved to HSE06's gap, without excitons, local fields, phonons or spin–orbit coupling", "program": "dft", "known_error": "In our tests on three crystals of molecules or rare-gas atoms the refractive index was 6 to 9% too high, partly because their relaxed cells are denser than the measured ones."}, "notes": ["If p, d or f levels of Pt form a band edge, spin–orbit coupling mixes them, which can brighten a weak or forbidden transition, though not one that parity forbids, and can shrink the spread between polarisations.", "If this gap lies between the filled and the empty d levels of Pt, excitations within that shell can absorb light far below it.", "The onsets rest on HSE06's gap, which is too narrow in such crystals, and leave out excitons, which lower a real edge and so take back much of that error, or reverse it. In our two tests, that gap lay 0.3 and 0.4 eV above the measured edge of absorption.", "Coordinates of k are in the reciprocal axes of the conventional cell.", "The remaining notes are on the crystal's structure and ground state.", "In a crystal of molecules, the gap in r²SCAN+rVV10 was typically 35 to 45% narrower than by G₀W₀ in our tests."], "values": {"refractive_index_at_long_wavelengths": 2.06, "electronic_permittivity": 4.25, "refractive_index_at_589_nm": 2.25, "refractive_index_at_589_nm_by_polarisation": {"at 39° from c": 1.66, "along b": 2.29, "at 29° from a": 2.69}, "birefringence_at_long_wavelengths": 0.737, "birefringence_at_589_nm": 1.03, "abbe_number": null, "onset_of_direct_absorption_at_1_per_μm_eV": 2.64, "onset_above_band_gap_eV": 0.03, "onset_of_direct_absorption_at_10_per_μm_eV": 2.69, "direct_absorption_at_589_nm_per_μm": 0, "efficiency_of_an_ideal_solar_cell_0.5_μm_thick_by_direct_absorption_percent": 8.3}, "structure": {"cell": {"a": 10.851, "b": 13.312, "c": 8.478, "beta": 99.57}, "sites": [["Pt", "4e", 0, 0.0757, 0.25], ["C", "8f", 0.0511, 0.2224, 0.7087], ["C", "8f", 0.0816, 0.1209, 0.6845], ["C", "8f", 0.1597, 0.4794, 0.5168], ["C", "8f", 0.1675, 0.0575, 0.6175], ["C", "8f", 0.1828, 0.4185, 0.0025], ["C", "8f", 0.2192, 0.1107, 0.0732], ["C", "8f", 0.2343, 0.4099, 0.456], ["N", "4e", 0, 0.9344, 0.25], ["N", "8f", 0.1463, 0.0445, 0.1325], ["H", "8f", 0.0972, 0.2878, 0.671], ["H", "8f", 0.0842, 0.4542, 0.5763], ["H", "8f", 0.1269, 0.3622, 0.0503], ["H", "8f", 0.1961, 0.1889, 0.0887], ["H", "8f", 0.2171, 0.3301, 0.4627], ["Cl", "4e", 0, 0.2514, 0.25]], "relaxed_in": "r²SCAN+rVV10", "starting_structure": "a measured one from the Crystallography Open Database"}, "ground_state": {"method": "r²SCAN+rVV10", "program": "dft", "energy_above_hull_meV_per_atom": 236, "magnetic_order": "none"}, "notes_on_the_results": {"notes": ["Every transition is moved up by 0.59 eV, which makes the least direct gap 2.64 eV, as in HSE06. The band gap in HSE06 is 2.61 eV, and without phonons nothing is absorbed between the two.", "The transition across r²SCAN+rVV10's least direct gap, at the zone-boundary point k = (0.5, 0.5, 0), is weak: its Kane energy 2|p|²/m is 0.37 eV, as a mean over polarisations. That is summed over the 2 transitions within about 0.03 eV of the lowest. The first transition at that point whose mean Kane energy is 1 eV or more lies 0.97 eV higher. But absorption is strong just above that gap, so the transition across the least direct gap doesn't describe the edge.", "Some polarisation reaches 1 per μm at 2.64 eV, and at 2.74 eV all of them do, a spread of 0.10 eV. The first polarisation lies at 33° from a and the last at 39° from c, 86° apart.", "Up to 10 eV, the mean ε₂, smoothed by 0.1 eV, has 6 peaks, of which the lowest in energy and the most prominent are 3.5 at 2.9 eV, 10 at 4.0 eV, 2.5 at 5.1 eV and 3.8 at 6.5 eV.", "The mean index rises by 0.3347 from 656 to 486 nm, for an Abbe number of 3.8, which doesn't count, since the crystal absorbs at or near those wavelengths.", "Sunlight (AM1.5G) offers 4.9 mA/cm² above the band gap of 2.61 eV, of which a film 500 nm thick on a mirror, with no reflection at its front, absorbs 3.9. With only the radiative loss of a perfect absorber with that gap, a film's efficiency would be 8.3%."]}, "run_times": {"this_property": ["HSE06 single point with band energies (58 atoms, 3×3×3 k-mesh, bands at 7 k-points): 55 s on 32 vCPUs (Intel Xeon).", "r²SCAN+rVV10 single point with independent-particle optics (58 atoms, 36 k-points, 260 bands, k·p interpolation between the k-points): 37 s on 16 vCPUs (AMD EPYC).", "r²SCAN+rVV10 single point with independent-particle optics (58 atoms, 36 k-points, 1 k-point for the optics, 86 empty bands): 22 s on 16 vCPUs (AMD EPYC).", "Together these used 45 vCPU-minutes."]}}